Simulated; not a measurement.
{"property": "adsorption energy", "adsorbate": "GaEt3", "adsorbate_name": "triethylgallium", "adsorbate_formula": "C6H15Ga", "surface": "TiN(111), with a full layer of O in the places of the next N, and H on one O in three", "series": ["Adsorption of GaEt3 on the metals, nitrides and oxides that meet in selective deposition, changing the surface", "Adsorption of GaEt3 on TiN(111), changing how the surface is ended"], "definition": "The energy of the slab with one adsorbate, less those of the relaxed clean slab and the free adsorbate, so that a negative one means binding. It has no zero-point, thermal or spin–orbit term.", "method": "Plane-wave PAW DFT, with a dipole correction and Gaussian smearing of 0.2 eV, extrapolated to none. r²SCAN+rVV10 relaxed the slabs at a cutoff of 570 eV with a shifted 2×2 mesh, and their energies are single points with a shifted 3×3 mesh. rev-vdW-DF2 and vdW-DF2 each relaxed the lowest structure and its references again, with no search of its own (so a looser form may be lower in it) and with the slab scaled to its own lattice, at 510 eV (570 for vdW-DF2). The free adsorbate is in a box, at Γ with 0.01 eV of smearing, relaxed from a conformer that the learned potential OrbMol chose. The DFT code's cutoffs are the middle of a smooth edge, and its single points have its search for lower electronic states. The slab's runs have no spin.", "slab": "The slab was cut from the bulk crystal, with 7 atomic layers, of which 4 are Ti. The lowest 3 are held at the bulk's places. A held layer of O covers its back. Its cell has 48 Ti, 36 N, 24 O and 4 H, and one adsorbate on one side, which is 1.08 per nm².", "search": "The learned potential PET-MAD with D3 and another learned potential proposed poses from 240 starts and 48 further moves. DFT took a few steps in 10 trials, and went on to relax 5. The search was for the whole molecule, and didn't look for its reactions, whose products may lie much lower. Starts were put in contact, so a barrier may lie between the gas and a structure here.", "known_errors": "This sort of face wasn't checked against measurements. On others r²SCAN+rVV10 mostly bound small adsorbates too strongly, with mean errors of 23% for atoms, radicals and CO on bare metals, 31% for other molecules there and 41% on bare conducting compounds. Against the RPA on its own structures, on Cu, Ru, Mo and TiN, r²SCAN+rVV10 bound molecules more strongly by 0.42 eV on average (44%, in 38 cases), and atoms and radicals by 0.45 eV (12%, in 17). rev-vdW-DF2 did so by 21% and 13%. In 70 random cases, two searches that were at least as thorough as this one differed by over 0.05 eV in five (by up to 1.2 eV, or about 50%), and in a sixth only one of them found a minimum with the molecule whole. So a lower structure is missed in a few per cent or more. In 25 cases, 1.3 to 2 times the area moved the energy by 0.02 eV on average (1%), and 0.19 at most. On ten metallic faces two more held layers moved CO's and O's energies by 0.06 eV on average (2%), and by 0.13 at most.", "notes": ["The full, ordered layer is an idealised ending."], "adsorption_energy_eV": {"r²SCAN+rVV10": -1.21, "rev-vdW-DF2": -0.98, "vdW-DF2": -0.86}, "agreement": "The 3 functionals agree on the sign. They span 0.35 eV, or 29% of r²SCAN+rVV10's value.", "log10_of_the_desorption_rate_per_s": {"about": "Only an estimate, which takes the binding energy for the barrier. Its prefactor of 1e16 per second is assumed, and could be off by two or three powers of ten. Each 0.1 eV of error in the energy is about another, and r²SCAN+rVV10 mostly binds too strongly, so the true rate is probably higher, and may lie outside the range. A reaction may come first.", "150 °C": {"r²SCAN+rVV10": 2, "range_over_the_functionals": [2, 6]}, "300 °C": {"r²SCAN+rVV10": 5, "range_over_the_functionals": [5, 8]}}, "in_r²SCAN+rVV10": {"geometry": {"about": "A bond here is a distance within 0.4 Å of the sum of two covalent radii, or 0.3 Å with H.", "binding": "Its Ga is bonded to 1 O of the surface.", "bonds_to_the_surface": {"adsorbate Ga (which had bonds to 3 C) to surface O (which had bonds to 3 Ti)": {"ang": [2.15], "bond_index_ICOBI": [0.39]}}, "height_of_its_lowest_Ga_over_the_outermost_O_ang": 2.22, "its_most_changed_bonds_free_and_adsorbed_ang": {"Ga–C": [[1.971, 2.007], [1.971, 2.004], [1.971, 1.999]]}, "angles_free_and_adsorbed_deg": {"at its bonded Ga": [[119.9, 120.0, 120.0], [110.1, 111.5, 111.6]]}, "largest_move_in_the_slab_but_for_H_ang": {"O": 0.12}, "shortest_distance_to_its_periodic_images_ang": 4.13}, "parts_of_the_energy_eV": {"straining_the_slab": 0.15, "straining_the_adsorbate": 0.56, "between_its_periodic_images_without_the_slab": -0.02, "joining_the_two_in_those_shapes": -1.9}, "rVV10's_term_within_the_whole_eV": -0.62, "bader_charges_e": {"net_on_the_adsorbate's_atoms": 0.01, "at_its_closest_bonds_before_and_after": {"adsorbate Ga (which had bonds to 3 C)": [1.26, 1.38], "surface O (which had bonds to 3 Ti)": [-1.23, -1.31]}}, "dipole_of_the_free_adsorbate_debye": 0.01, "work_function_clean_and_covered_eV": [3.53, 4.17], "other_relaxed_structures": [{"binding": "No atom of it is within bonding distance of the surface, and it has no ordinary hydrogen bond.", "energy_from_the_same_zero_eV": -0.97}], "structure": {"about": "In Å, from the slab's nearest atom, with z along the outward normal.", "cell_ang": [[10.347, 0.0, 0.0], [-5.174, 8.961, 0.0], [0.0, 0.0, 31.0]], "adsorbate": ["Ga -2.47 1.35 1.22", "C -5.40 1.14 1.97", "C -4.08 0.36 1.87", "H -6.20 0.55 2.43", "H -5.26 2.03 2.59", "H -5.77 1.50 1.01", "H -4.21 -0.63 1.40", "H -3.76 0.09 2.89", "C -2.50 3.37 3.29", "C -2.51 3.27 1.76", "H -1.58 2.96 3.71", "H -2.59 4.40 3.65", "H -3.33 2.80 3.74", "H -3.43 3.75 1.39", "H -1.63 3.80 1.38", "C -0.79 -1.09 1.95", "C -0.79 0.44 1.86", "H -1.67 -1.43 2.52", "H -0.85 -1.59 0.98", "H 0.10 -1.48 2.46", "H 0.14 0.84 1.44", "H -0.76 0.84 2.88"], "nearest_atoms_of_the_slab": ["H 0.00 0.00 0.00", "H -5.02 -0.06 0.00", "H -2.52 4.38 0.01", "O -2.50 1.42 -0.93", "O 0.08 -0.06 -0.97", "O -2.51 4.43 -0.97", "O -5.09 2.92 -1.04", "O -5.10 -0.07 -0.96", "O -2.51 -1.56 -1.04", "O 0.08 -3.05 -1.05", "O -7.68 1.43 -1.05", "O 0.08 2.92 -1.04", "Ti -1.61 -2.98 -2.06", "Ti -4.20 1.49 -2.06", "Ti -6.77 2.86 -2.06", "Ti -1.71 -0.07 -2.08", "H -2.51 -4.55 0.03", "Ti 0.98 -1.62 -2.06", "O -5.09 -3.05 -1.05", "Ti -1.60 2.87 -2.07", "Ti -4.19 -1.63 -2.07", "Ti -4.31 4.42 -2.06", "Ti -6.90 -0.06 -2.06", "Ti 0.98 1.50 -2.06", "O -2.51 -4.55 -0.93"]}}, "as_the_other_functionals_relaxed_it": {"rev-vdW-DF2": {"lattice_longer_by_percent": 0.1, "bond_from_its_Ga_to_O_ang": 2.23}, "vdW-DF2": {"lattice_longer_by_percent": 2.5, "binding": "No atom of it is within bonding distance of the surface, and it has no ordinary hydrogen bond.", "distance_from_its_Ga_to_O_ang": 2.65}}, "orbital_levels_from_the_vacuum_eV": {"about": "An empty level within 1.2 eV of the vacuum is left out.", "r²SCAN+rVV10": {"free_adsorbate": {"highest_filled": -5.84}}}, "runs_below": "They are those on the slab with its adsorbate, and any that ran out of memory. The references' had like inputs, and are left out with their warnings. The first steps were stopped after six on purpose, which the DFT code can call a failure.", "run_times": ["relaxations with a learned potential, and not DFT (134 atoms): 36 s on one shared H100.", "search for poses with the learned potential PET-MAD-S 1.6.0 and D3 (134 atoms): 1,438 s on 16 vCPUs (AMD EPYC).", "r²SCAN+rVV10 first steps from several poses in the DFT code, 3 runs (134 atoms): 821 to 4,540 s each on 8 vCPUs (AMD EPYC, Intel Xeon).", "r²SCAN+rVV10 relaxation, 5 runs (134 atoms): 83 to 226 s each on 8 vCPUs (AMD EPYC, Intel Xeon).", "run in the DFT code that needed more memory, 2 runs: 444 to 754 s each on 8 vCPUs (AMD EPYC).", "r²SCAN+rVV10 single point (134 atoms): 896 s on 16 vCPUs (Intel Xeon).", "r²SCAN+rVV10 single point, 4 runs (134 atoms): 580 to 784 s each on 8 vCPUs (AMD EPYC, Intel Xeon).", "rev-vdW-DF2 relaxation (134 atoms): 258 s on 8 vCPUs (Intel Xeon).", "rev-vdW-DF2 single point (134 atoms): 190 s on 8 vCPUs (Intel Xeon).", "vdW-DF2 relaxation (134 atoms): 699 s on 8 vCPUs (AMD EPYC).", "vdW-DF2 single point (134 atoms): 82 s on 16 vCPUs (AMD EPYC)."]}